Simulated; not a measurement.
{"formula": "Ni2MnSn", "space_group": "Fm-3m", "property": "surface energy and work function", "of": {"face": "(1 1 0)", "termination": "Ni2MnSn, with Ni2MnSn at 2.13 Å beneath it as cut"}, "method": {"name": "r²SCAN on a slab", "program": "dft", "known_error": "In our r²SCAN tests on four faces of Fe and Ni, work functions were 0.25 to 1.0 eV too low, and Fe's mean surface energy matched measurement; other magnets' are untested."}, "notes": ["Those differ slightly, which adds to the error of any difference between the runs, and can by itself fail a check.", "The slab was started in the crystal's magnetic order, and no other was tried at the face.", "The surface stress is rough: in our test on one face of a metal, it went from 0.8 to 1.9 N/m with the mesh and the thickness.", "The moments are sizes, for each element's outermost atoms, however deep those lie. Each is within a sphere whose radius is about 0.4 of its atom's shortest bond, so a change in that bond at the face changes the value by that alone.", "The cut breaks 15.6 Mn–Sn (3.01 Å), 15.6 Ni–Mn (2.61 Å), 15.6 Ni–Ni (3.01 Å) and 15.6 Ni–Sn (2.61 Å) bonds per nm², for the two new faces together.", "The slab is bare and stoichiometric. A learned potential (PET-OMat) chose its cut and starting positions, from which r²SCAN relaxed it. A reconstruction may have been missed, and no other thickness was tried.", "The values leave out spin–orbit coupling.", "The remaining notes are on the crystal's structure and ground state.", "r²SCAN can give a metal moments that are too large, or that the real one lacks, and can choose the wrong order."], "structure": {"cell": {"a": 6.019}, "sites": [["Ni", "8c", 0.25, 0.25, 0.25], ["Mn", "4a", 0, 0, 0], ["Sn", "4b", 0.5, 0.5, 0.5]], "relaxed_in": "r²SCAN", "starting_structure": "a measured one from the Crystallography Open Database", "slab": {"atoms": 20, "thickness_A": 10.6, "surface_cell": {"a": 4.26, "b": 6.02, "gamma": 90.0}}}, "values": {"surface_energy_J_per_m2": 1.34, "work_function_eV": 4.49, "tensile_surface_stress_averaged_over_directions_N_per_m": 2.8, "outer_atoms_move_out_from_slab_middle_A": {"Ni": -0.17, "Sn": 0.24, "Mn": 0.02}, "moment_within_spheres_of_topmost_atoms_μB": {"Mn": 4.09}, "their_moment_within_spheres_in_the_crystal_μB": {"Mn": 3.84}}, "ground_state": {"method": "r²SCAN", "program": "dft", "energy_above_hull_meV_per_atom": 11, "magnetic_order": "ferromagnetic"}, "run_times": {"this_property": ["The learned potential PET-OMat, first guess at the structure, which DFT may not use (4 atoms): 10 s on 4 vCPUs (AMD EPYC).", "The learned potential PET-OMat, screening and relaxations of candidate slabs, 3 runs (at most 96 atoms): from 28 s (1 face) to 2.5 min (8 faces) on 16 vCPUs (AMD EPYC), summing to 3.5 min.", "r²SCAN relaxation in a fixed cell, 2 runs (spin-polarised, cell with vacuum, 4 steps): 81 s (20 atoms, 54 k-points) and 98 s (12 atoms, 81 k-points) on 4 vCPUs.", "r²SCAN relaxation in a fixed cell, 3 runs (spin-polarised, cell with vacuum): from 27 s (16 atoms, 81 k-points, 4 steps) to 88 s (32 atoms, 45 k-points, 5 steps) on 16 vCPUs (AMD EPYC), summing to 2.7 min.", "r²SCAN single point (20 atoms, 117 k-points, spin-polarised, cell with vacuum): 27 min on 4 vCPUs (Intel Xeon Platinum 8488C).", "r²SCAN single point, 4 runs (spin-polarised): from 40 s (12 atoms, 169 k-points, cell with vacuum) to 97 s (4 atoms, 3,627 k-points) on 4 vCPUs, summing to 4.3 min.", "r²SCAN single point, 5 runs (spin-polarised): from 41 s (16 atoms, 169 k-points, cell with vacuum) to 2.7 min (8 atoms, 2,002 k-points) on 16 vCPUs (AMD EPYC), summing to 7.9 min.", "Together these used 6.0 vCPU-hours.", "These runs were for 5 cuts of its faces together."]}}